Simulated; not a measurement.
{"formula": "V8Mn2Co", "space_group": "C2/m", "property": "relaxed structure and formation energy", "method": {"name": "r²SCAN", "program": "dft", "known_error": "On magnetic metals in our tests, it missed measured formation enthalpies by 0.08 eV per atom and volumes by 2% on average. Its competing phases and elements may have used any of our builds. Put on one zero, their energies agreed within 0.13 meV per atom in nine of ten, but about one magnetic run in fifty ended in another state."}, "notes": ["A learned potential took the relaxation's first steps, and DFT finished it. No distortion of lower symmetry was looked for, except any that an order of spins or orbitals brings, so the crystal may be unstable against one.", "The hull is built from a list of measured and predicted phases of these elements, in the same method. Most of those were relaxed by a learned potential and then loosely by DFT, which in a few left the potential's cell as it was.", "In our tests the cohesive energies of 22 transition metals missed by 0.4 eV per atom on average, and a compound carries its elements' errors in proportion.", "The states at the Fermi level are averaged over about 0.1 eV.", "A label such as V1 counts that element's sites, in the structure's order.", "The formation energy is relative to bcc V, antiferromagnetic δ-Mn (lower in r²SCAN than its usual form) and ferromagnetic fcc Co (lower in r²SCAN than its usual form).", "Our list of phases has no other structure of this formula, so none was compared.", "r²SCAN puts the magnetic metals Cr, Fe and Co too low in energy beside many of their compounds, so one that has been made can seem unstable, most of all where that element is among its competing phases. In our tests, the formation energies of CoSb, Co₂P, Zr₂Co, HfCo₂, FeGe, FeSi and Cr₃Si lay about 0.1 to 0.2 eV per atom above measured ones, but those of Pt's alloys with Cr or Fe (CrPt₃, FePt, FePt₃ and Fe₃Pt) lay about as far below.", "r²SCAN can give a metal moments that are too large, or that the real one lacks, and can choose the wrong order."], "values": {"formation_energy_eV_per_atom": -0.096, "energy_above_hull_meV_per_atom": 43, "cohesive_energy_eV_per_atom": 4.51, "band_gap_eV": 0.0, "states_at_fermi_level_per_eV_per_atom": 0.67, "unenhanced_sommerfeld_coefficient_mJ_per_K2_per_mol_of_atoms": 1.58, "density_g_per_cm3": 7.06, "volume_Å3_per_atom": 12.32, "magnetic_order": "ferromagnetic", "kind_of_order_is_decided_in_this_method": true, "net_moment_μB_per_formula_unit": 0.46, "dimensions_of_bonding": 3, "is_polar": false, "nearest_neighbours_Å": {"V–Mn": 2.47, "V–V": 2.49, "V–Co": 2.5}, "neighbours": {"V1": "3 Mn (2 at 2.48 and 1 at 2.50 Å), 1 Co at 2.52 Å and 10 V at 2.54 to 2.95 Å", "V2": "3 Mn (1 at 2.48 and 2 at 2.95 Å), 10 V at 2.49 to 2.95 Å and 1 Co at 2.50 Å", "V3": "3 Mn (1 at 2.47 and 2 at 2.49 Å), 2 Co at 2.53 Å and 9 V at 2.58 to 3.00 Å", "V4": "10 V at 2.49 to 2.91 Å, 2 Mn at 2.51 and 2.93 Å and 2 Co at 2.93 Å", "Mn": "11 V (8 at 2.47 to 2.51 and 3 at 2.93 to 2.95 Å), 2 Mn at 2.90 Å and 1 Co at 2.92 Å", "Co": "12 V (8 at 2.50 to 2.53 and 4 at 2.93 Å) and 2 Mn at 2.92 Å"}, "lowest_mixture_of_other_formulas": [{"formula": "V3Co", "space_group": "Pm-3n", "share_of_atoms": 0.364, "formation_energy_eV_per_atom": -0.16, "structure_is_from": "the Materials Project"}, {"formula": "VMn", "space_group": "Pm-3m", "share_of_atoms": 0.364, "formation_energy_eV_per_atom": -0.224, "structure_is_from": "the Materials Project"}, {"formula": "V", "share_of_atoms": 0.273}], "energy_above_that_mixture_meV_per_atom": 43}, "structure": {"cell": {"a": 12.116, "b": 4.073, "c": 6.378, "beta": 120.57}, "sites": [["V", "4i", 0.0949, 0, 0.4542], ["V", "4i", 0.1807, 0, 0.9169], ["V", "4i", 0.3605, 0, 0.8091], ["V", "4i", 0.4517, 0, 0.2735], ["Mn", "4i", 0.2733, 0, 0.365], ["Co", "2a", 0, 0, 0]], "relaxed_in": "r²SCAN", "before_relaxation": {"source": "a calculated one from the Alexandria database", "space_group": "C2/m", "cell": {"a": 12.088, "b": 4.117, "c": 6.4, "beta": 120.34}, "sites": [["V", "4i", 0.0945, 0, 0.4549], ["V", "4i", 0.1813, 0, 0.9149], ["V", "4i", 0.3611, 0, 0.8109], ["V", "4i", 0.4526, 0, 0.2732], ["Mn", "4i", 0.2727, 0, 0.3639], ["Co", "2a", 0, 0, 0]]}}, "run_times": {"relaxation_and_ground_state": ["The learned potential PET-OMat, first guess at the structure, which DFT may not use (11 atoms): 11 s on 4 vCPUs (AMD EPYC).", "r²SCAN single point (11 atoms, 72 k-points, spin-polarised): 50 s on 4 vCPUs (AMD EPYC).", "r²SCAN single point (11 atoms, 288 k-points, spin-polarised, light settings): 51 s on 16 vCPUs (AMD EPYC).", "r²SCAN relaxation, 5 runs (11 atoms): from 13 s (288 k-points, 6 steps) to 80 s (648 k-points, spin-polarised, 7 steps) on 16 vCPUs (AMD EPYC), summing to 4.0 min.", "r²SCAN single point (11 atoms, 320 k-points, light settings): 16 s on 4 vCPUs (AMD EPYC).", "r²SCAN single point, 29 runs: from 13 s (11 atoms, 360 k-points, spin-polarised, light settings) to 2.8 min (44 atoms, 160 k-points, spin-polarised) on 16 vCPUs (AMD EPYC), summing to 17 min.", "r²SCAN single point with band energies (11 atoms, 648 k-points, bands at 414 k-points, spin-polarised): 45 s on 16 vCPUs (AMD EPYC).", "Together these used 6.2 vCPU-hours."]}}